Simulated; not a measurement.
{"formula": "CsNaCeF6", "space_group": "P-31c", "property": "orbital make-up of the electronic states", "method": {"name": "r²SCAN, with Löwdin's projections of the states", "program": "our DFT code", "known_error": "In our tests on 61 crystals, our DFT code and VASP agreed within 0.05 eV on a centre and 1 point on a share nine times in ten, but another choice of orbitals often changes a share by 10 to 60% of itself, and typically moves a centre by 0.1 eV, or by 0.3 for an early metal's d and 0.7 for a metal's p."}, "notes": ["Our DFT code projects the states on free atoms' orbitals, made orthogonal by Löwdin's method, and our own script averages over energy, so counts and shares are approximate.", "A shell's centre is the mean energy of the middle 80% of its filled states, over all its element's atoms, and its marks are the means around their 10% and 90% points. Its count includes its share of the bonds, so a formally empty shell has one too.", "What a shell has below the lowest energy that is counted, as in the 2s bands of N, O and F, is left out, so its count can be short.", "Energies are from the valence-band top, and states are counted down to −12 eV, or −17 for Cs 5p. A shell may have gaps between its marks, so its centre is a mean and needn't be a level. Weight in a distant band can pull a mark far out, and the centre too.", "The shares of the highest filled and the lowest empty state are means over any states that are degenerate with them. Those within 0.3 eV can differ, since a flatter band nearby can outweigh that state.", "The rest of the states lies in shells that aren't named, such as most elements' outer s, or in no orbital, as between the atoms. Most metals' empty p shells aren't projected on, so their neighbours' counts and shares take in part of that weight.", "The empty d shell of Cs isn't projected on, so the other atoms' shares take in part of that weight.", "The d shell of Ce is wide enough to take in part of the neighbours' states, so its weight in the filled states can be too high.", "These states are calculated without spin–orbit coupling, which would split Ce 4f and Cs 5p.", "The remaining notes are on the crystal's structure and ground state.", "The gap of a halide in r²SCAN is typically 25 to 35% too narrow, by our tests."], "values": {"filled_shells": {"Cs 5p": {"electrons_per_atom": 6.0, "centre_eV": -3.81, "lower_mark_eV": -3.9, "upper_mark_eV": -2.8}, "Ce 5d": {"electrons_per_atom": 1.2, "centre_eV": -1.62, "lower_mark_eV": -2.0, "upper_mark_eV": -1.2}, "Ce 4f": {"electrons_per_atom": 0.8, "centre_eV": -0.65, "lower_mark_eV": -1.1, "upper_mark_eV": -0.1}, "F 2p": {"electrons_per_atom": 5.5, "centre_eV": -0.83, "lower_mark_eV": -1.8, "upper_mark_eV": -0.2}}, "shares_within_0.3_eV_of_the_valence_band_top_percent": {"F 2p": 90, "Ce 4f": 3, "the rest": 7}, "shares_within_0.3_eV_of_the_conduction_band_bottom_percent": {"Ce 4f": 97, "F 2p": 3}, "shares_of_the_highest_filled_state_percent": {"F 2p": 88, "Ce 4f": 3, "the rest": 8}, "shares_of_the_lowest_empty_state_percent": {"Ce 4f": 100}}, "structure": {"cell": {"a": 6.063, "c": 12.591}, "sites": [["Cs", "2b", 0, 0, 0], ["Na", "2c", "1/3", "2/3", 0.25], ["Ce", "2d", "2/3", "1/3", 0.25], ["F", "12i", 0.017, 0.3901, 0.6553]], "relaxed_in": "r²SCAN", "starting_structure": "a calculated one from the Alexandria database"}, "ground_state": {"method": "r²SCAN", "program": "our DFT code", "energy_above_hull_meV_per_atom": 48, "magnetic_order": "none"}, "notes_on_the_results": {"notes": ["The highest energy at which Cs 5p holds most of the states is −3.76 eV, and the next band begins 1.75 eV above that."]}, "run_times": {"this_property": ["Our DFT code, r²SCAN single point with density of states (18 atoms, 75 k-points, 605-point k-mesh for the density of states): 40 s on 16 vCPUs (Intel Xeon)."]}}